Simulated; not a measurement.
{"formula": "LaAu2In3", "space_group": "C2/m", "property": "relaxed structure and formation energy", "method": {"name": "r²SCAN", "program": "our DFT code", "known_error": "On alloys and other crystals with few anions or none in our tests, it missed measured formation enthalpies by 0.05 eV per atom and volumes by 1.5% on average. Its competing phases and elements may have used any of our builds. Put on one zero, their energies agreed within 0.13 meV per atom in nine of ten, but about one magnetic run in fifty ended in another state."}, "notes": ["The values with spin–orbit coupling rest on a further run, with no atom moved. All the others leave it out. In our tests on six compounds, our DFT code and VASP differed by 0.01 eV per atom on average in the coupling's effect on the formation energy.", "The hull is built from a list of measured and predicted phases of these elements, in the same method. Most of those were relaxed by a learned potential and then loosely by DFT, which in a few left the potential's cell as it was.", "In our tests the cohesive energies of 22 transition metals missed by 0.4 eV per atom on average, and a compound carries its elements' errors in proportion.", "The states at the Fermi level are averaged over about 0.1 eV.", "A label such as Au1 counts that element's sites, in the structure's order.", "The formation energy is relative to double hcp La, fcc Au and tetragonal In.", "Our list of phases has no other structure of this formula, so none was compared."], "values": {"formation_energy_eV_per_atom": -0.591, "energy_above_hull_meV_per_atom": 31, "cohesive_energy_eV_per_atom": 3.59, "band_gap_eV": 0.0, "states_at_fermi_level_per_eV_per_atom": 0.31, "unenhanced_sommerfeld_coefficient_mJ_per_K2_per_mol_of_atoms": 0.72, "density_g_per_cm3": 10.04, "volume_Å3_per_atom": 24.19, "magnetic_order": "none", "formation_energy_with_spin_orbit_eV_per_atom": -0.608, "band_gap_with_spin_orbit_eV": 0.0, "states_at_fermi_level_with_spin_orbit_per_eV_per_atom": 0.3, "dimensions_of_bonding": 3, "is_polar": false, "nearest_neighbours_Å": {"Au–Au": 2.75, "In–In": 2.75, "Au–In": 2.78, "La–Au": 3.26}, "neighbours": {"La": "6 Au (2 at 3.26, 2 at 3.30 and 2 at 3.32 Å), 8 In at 3.41 to 3.60 Å and 1 La at 3.89 Å", "Au1": "7 In (6 at 2.83 to 3.10 and 1 at 3.49 Å) and 2 La at 3.32 Å", "Au2": "1 Au at 2.75 Å, 4 In (2 at 2.78, 1 at 2.79 and 1 at 2.80 Å) and 4 La (2 at 3.26 and 2 at 3.30 Å)", "In1": "5 In (1 at 2.75, 2 at 3.27 and 2 at 3.47 Å), 3 Au (2 at 2.78 and 1 at 3.10 Å) and 2 La at 3.53 and 3.60 Å", "In2": "4 Au (1 at 2.80, 2 at 2.91 and 1 at 3.02 Å), 5 In (2 at 3.23, 2 at 3.27 and 1 at 3.34 Å) and 3 La (1 at 3.52 and 2 at 3.58 Å)", "In3": "4 Au (1 at 2.79, 2 at 2.83 and 1 at 3.49 Å), 3 In (1 at 3.34 and 2 at 3.47 Å) and 3 La (1 at 3.41 and 2 at 3.48 Å)"}, "lowest_mixture_of_other_formulas": [{"formula": "La2Au3In5", "space_group": "Cmc2_1", "share_of_atoms": 0.556, "formation_energy_eV_per_atom": -0.676, "structure_is_from": "Alexandria"}, {"formula": "LaAu2In2", "space_group": "I4/mmm", "share_of_atoms": 0.278, "formation_energy_eV_per_atom": -0.7, "structure_is_from": "Alexandria"}, {"formula": "AuIn2", "space_group": "Fm-3m", "share_of_atoms": 0.167, "formation_energy_eV_per_atom": -0.312, "structure_is_from": "the Materials Project"}], "energy_above_that_mixture_meV_per_atom": 31}, "structure": {"cell": {"a": 17.308, "b": 4.516, "c": 8.645, "beta": 120.75}, "sites": [["La", "4i", 0.1304, 0, 0.1502], ["Au", "4i", 0.2064, 0, 0.7097], ["Au", "4i", 0.4952, 0, 0.1542], ["In", "4i", 0.0191, 0, 0.6754], ["In", "4i", 0.3243, 0, 0.1154], ["In", "4i", 0.3422, 0, 0.5189]], "relaxed_in": "r²SCAN", "before_relaxation": {"source": "a calculated one from the Alexandria database", "space_group": "C2/m", "cell": {"a": 17.289, "b": 4.548, "c": 8.74, "beta": 120.29}, "sites": [["La", "4i", 0.129, 0, 0.1392], ["Au", "4i", 0.21, 0, 0.709], ["Au", "4i", 0.4977, 0, 0.156], ["In", "4i", 0.0133, 0, 0.6694], ["In", "4i", 0.3263, 0, 0.123], ["In", "4i", 0.3358, 0, 0.5245]]}}, "notes_on_the_results": {"notes": ["DFT reaches this structure both by itself and after a learned potential has taken the relaxation's first steps. No distortion of lower symmetry was looked for, except any that an order of spins or orbitals brings, so the crystal may be unstable against one.", "No lower state came from starting with parallel or opposed spins."]}, "run_times": {"relaxation_and_ground_state": ["The learned potential PET-MAD, first guess at the structure, which DFT may not use (12 atoms): 14 s on 4 vCPUs (Intel Xeon).", "Our DFT code, r²SCAN single point, 13 runs: from 11 s (12 atoms, 36 k-points, spin-polarised) to 2.9 min (24 atoms, 64 k-points, spin-polarised, light settings) on 4 vCPUs, summing to 11 min.", "Our DFT code, r²SCAN relaxation, 4 runs (12 atoms): from 25 s (48 k-points, 5 steps) to 2.0 min (324 k-points, 5 steps) on 4 vCPUs, summing to 4.3 min.", "Our DFT code, r²SCAN single point with band energies (12 atoms, 200 k-points, bands at 214 k-points): 3 s on one H100 GPU.", "Our DFT code, r²SCAN single point with density of states (12 atoms, 80 k-points, 640-point k-mesh for the density of states): 71 s on 4 vCPUs (Intel Xeon 6975P-C).", "Our DFT code, r²SCAN+SOC single point with density of states (12 atoms, 80 k-points, 640-point k-mesh for the density of states): 5 s on one H100 GPU.", "Together these used 69 vCPU-minutes and 8 s of an H100."]}}